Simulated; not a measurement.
{"formula": "Pd2RhTe6", "space_group": "C2/m", "property": "relaxed structure and formation energy", "method": {"name": "r²SCAN+rVV10", "program": "dft"}, "notes": ["A learned potential took the relaxation's first steps, and DFT finished it. No distortion of lower symmetry was looked for, except any that an order of spins or orbitals brings, so the crystal may be unstable against one.", "The values with spin–orbit coupling rest on a further run, with no atom moved. All the others leave it out.", "The hull is built from a list of measured and predicted phases of these elements, in the same method. Most of those were relaxed by a learned potential and then loosely by DFT, which in a few left the potential's cell as it was.", "In our tests the cohesive energies of 22 transition metals missed by 0.4 eV per atom on average, and a compound carries its elements' errors in proportion.", "The states at the Fermi level are averaged over about 0.1 eV.", "A label such as Te1 counts that element's sites, in the structure's order.", "The formation energy is relative to fcc Pd (ferromagnetic in r²SCAN+rVV10, unlike the real metal; the moments lower that metal by about 10 meV per Pd atom), fcc Rh and trigonal Te."], "values": {"formation_energy_eV_per_atom": -0.376, "energy_above_hull_meV_per_atom": 20, "cohesive_energy_eV_per_atom": 3.68, "band_gap_eV": 0.0, "states_at_fermi_level_per_eV_per_atom": 0.4, "unenhanced_sommerfeld_coefficient_mJ_per_K2_per_mol_of_atoms": 0.94, "density_g_per_cm3": 8.13, "volume_Å3_per_atom": 24.55, "magnetic_order": "none", "formation_energy_with_spin_orbit_eV_per_atom": -0.369, "band_gap_with_spin_orbit_eV": 0.0, "states_at_fermi_level_with_spin_orbit_per_eV_per_atom": 0.39, "dimensions_of_bonding": 3, "is_polar": false, "nearest_neighbours_Å": {"Rh–Te": 2.66, "Pd–Te": 2.69}, "neighbours": {"Pd": "6 Te at 2.69 to 2.85 Å [PdTe₆ octahedron, angles 82 to 99°]", "Rh": "6 Te at 2.66 Å [RhTe₆ octahedron, angles 81 to 99°]", "Te1": "1 Rh at 2.66 Å, 2 Pd at 2.69 Å and 1 Te at 3.09 Å", "Te2": "3 Pd (2 at 2.72 and 1 at 2.85 Å) and 1 Te at 3.09 Å", "Te3": "2 Rh at 2.66 Å, 1 Pd at 2.74 Å and 1 Te at 2.88 Å"}, "lowest_mixture_of_other_formulas": [{"formula": "Pd3RhTe8", "space_group": "C2/m", "share_of_atoms": 0.889, "formation_energy_eV_per_atom": -0.383, "structure_is_from": "Alexandria"}, {"formula": "RhTe2", "space_group": "C2/m", "share_of_atoms": 0.111, "formation_energy_eV_per_atom": -0.479, "structure_is_by_analogy": true}], "energy_above_that_mixture_meV_per_atom": 17}, "structure": {"cell": {"a": 20.534, "b": 4.044, "c": 5.322, "beta": 90.86}, "sites": [["Pd", "4i", 0.3396, 0, 0.508], ["Rh", "2a", 0, 0, 0], ["Te", "4i", 0.1201, 0, 0.1933], ["Te", "4i", 0.2173, 0, 0.7561], ["Te", "4i", 0.4584, 0, 0.2796]], "relaxed_in": "r²SCAN+rVV10", "before_relaxation": {"source": "a calculated one from the Open Quantum Materials Database", "space_group": "C2/m", "cell": {"a": 20.602, "b": 4.101, "c": 5.351, "beta": 90.82}, "sites": [["Pd", "4i", 0.3397, 0, 0.5061], ["Rh", "2a", 0, 0, 0], ["Te", "4i", 0.1201, 0, 0.1965], ["Te", "4i", 0.2177, 0, 0.7568], ["Te", "4i", 0.4582, 0, 0.277]]}}, "notes_on_the_results": {"notes": ["Through its 6 Te, Pd shares edges with 4 Pd, and corners with 4 Rh. Through its 6 Te, Rh shares edges with 2 Rh, and corners with 8 Pd.", "The crystal lies 20 meV per atom above another structure of this formula, one built by analogy with a form of Pd₂AuTe₆, in space group P-31m. That structure has a formation energy of −0.396 eV per atom and 24.5 Å³ per atom, and is listed with 9 atoms in its primitive cell. On its own mesh of k-points, that structure's gap is zero in r²SCAN+rVV10.", "The RhTe₂ in the mixture lies 24 meV per atom below a measured form, which is in space group Pa-3 (COD 4124648).", "No lower state came from starting with parallel or opposed spins."], "on_the_method": {"known_error": "On compounds with a large volume per atom in our tests, it missed measured formation enthalpies by 0.06 eV per atom and volumes by 1.7% on average. Its competing phases and elements may have used any of our builds. Put on one zero, their energies agreed within 0.13 meV per atom in nine of ten, but about one magnetic run in fifty ended in another state."}}, "run_times": {"relaxation_and_ground_state": ["The learned potential PET-MAD, first guess at the structure, which DFT may not use (9 atoms): 12 s on 4 vCPUs (AMD EPYC).", "r²SCAN+rVV10 single point, 2 runs (9 atoms): 14 s (48 k-points, spin-polarised) and 15 s (160 k-points, light settings) on 4 vCPUs (AMD EPYC).", "r²SCAN+rVV10 single point, 10 runs: from 6 s (9 atoms, 200 k-points, light settings) to 32 s (18 atoms, 100 k-points, spin-polarised, light settings) on 16 vCPUs (AMD EPYC), summing to 2.7 min.", "r²SCAN+rVV10 relaxation (9 atoms, 189 k-points, 7 steps): 18 s on 16 vCPUs (AMD EPYC).", "r²SCAN+rVV10 single point with band energies (9 atoms, 200 k-points, bands at 311 k-points): 25 s on 16 vCPUs (AMD EPYC).", "r²SCAN+rVV10 single point with density of states (9 atoms, 100 k-points, 800-point k-mesh for the density of states): 14 s on 16 vCPUs (AMD EPYC).", "r²SCAN+rVV10+SOC single point with density of states (9 atoms, 100 k-points, 800-point k-mesh for the density of states): 38 s on 16 vCPUs (AMD EPYC).", "Together these used 71 vCPU-minutes."]}}